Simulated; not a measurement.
{"formula": "Sr2CeCrO6", "space_group": "P2_1/c", "property": "magnetic ordering temperature, exchange couplings and magnons", "method": {"name": "r²SCAN+U (U = 1 eV on Ce and 1 eV on Cr) fit to collinear orders' energies, with a classical Monte Carlo", "program": "The DFT code and UppASD 6.0.2", "known_error": "On oxides and fluorides with a U it was mostly too low, and came within a quarter of the measured ordering temperature for 7 of 9 in our first test but only 1 of 11 in a second, where it gave 0.1 to 2 times the measured one, and it was far too high for a ferromagnetic iodide."}, "notes": ["The couplings are from the energies of collinear orders, with the relaxed crystal held. 17 runs were made, in cells of up to 40 atoms. The k-meshes have 32 to 72 points.", "The Curie–Weiss temperature is much rougher than an ordering temperature, and can have the wrong sign where couplings compete.", "A coupling's neighbours are the number of such pairs that an atom of its first site has, on average.", "With the same couplings, quantum spins S would have mean-field and Curie–Weiss temperatures (S + 1)/S times as large as these classical ones.", "With a U the couplings and magnons may still be too strong. Classical spins order too low, which can hide that in the temperature.", "The remaining notes are on the crystal's structure and ground state.", "r²SCAN+U can choose the wrong magnetic order, or give one to a crystal that really has none."], "caution": "Some of these results are doubtful; see the notes after them.", "values": {"curie_temperature_K": 22, "mean_field_temperature_K": 33, "curie_weiss_temperature_K": 33, "model_keeps_the_order": true, "magnon_bandwidth_meV": 24, "spin_wave_stiffness_meV_Å2": 33, "exchange_stiffness_pJ_per_m": 0.2, "mean_spins_with_what_they_induce_μB": {"Cr": 2.0}, "chief_couplings": [{"pair": "Cr–Cr", "distance_Å": 5.75, "neighbours": 4, "J_meV": 1.64}, {"pair": "Cr–Cr", "distance_Å": 5.77, "neighbours": 4, "J_meV": 1.42}, {"pair": "Cr–Cr", "distance_Å": 5.77, "neighbours": 2, "J_meV": -0.98}, {"pair": "Cr–Cr", "distance_Å": 5.79, "neighbours": 2, "J_meV": -0.71}, {"pair": "Cr–Cr", "distance_Å": 8.11, "neighbours": 2, "J_meV": -0.09}, {"pair": "Cr–Cr", "distance_Å": 8.18, "neighbours": 2, "J_meV": -0.08}]}, "structure": {"cell": {"a": 5.79, "b": 5.774, "c": 9.939, "beta": 125.34}, "sites": [["Sr", "4e", 0.2595, 0.0269, 0.7515], ["Ce", "2a", 0, 0, 0], ["Cr", "2d", 0.5, 0, 0.5], ["O", "4e", 0.2012, 0.0138, 0.2713], ["O", "4e", 0.2732, 0.7104, 0.0383], ["O", "4e", 0.3389, 0.2408, 0.0379]], "relaxed_in": "r²SCAN+U (U = 1 eV on Ce and 1 eV on Cr)", "starting_structure": "a calculated one from the Alexandria database"}, "ground_state": {"method": "r²SCAN+U", "program": "dft", "energy_above_hull_meV_per_atom": 71, "magnetic_order": "ferromagnetic"}, "notes_on_the_results": {"notes": ["They are fitted to E = −Σ J e·e over pairs of unit vectors, so a positive J favours parallel spins. There are 6 couplings, out to 8.2 Å, which take in those of longer bonds. The fit has no separate term for one bond within that reach, at 8.18 Å, so its coupling is either missing or taken in by others. The fit misses the energies by 0.05 meV per spin, where those energies span 12 meV per spin.", "All of one atom's couplings add up to: Cr +8.55 meV.", "In the model this order is stable against every small turn, so no spiral, canting or other order lies lower.", "Couplings that oppose this order cancel 30% of those that favour it. The Monte Carlo's figure is sensitive to errors in that share.", "The magnons are from linear spin-wave theory without anisotropy. Their stiffness is the geometric mean of three principal values that run from 16 to 95 meV Å².", "The remaining notes are on the crystal's structure and ground state.", "Learned potentials relaxed some other structures of this formula and put them higher, and DFT didn't calculate them, so one may still be lower.", "In our tests on oxides of tetravalent or pentavalent Cr, so narrow a gap in r²SCAN with a U was typically a quarter of HSE06's. So it may be several times too narrow, though the only one that we could set against measurement was too wide."]}, "run_times": {"this_property": ["r²SCAN+U single point, 17 runs (spin-polarised): from 36 s (20 atoms, 72 k-points) to 3.0 min (40 atoms, 36 k-points) on 16 vCPUs (Intel Xeon), summing to 33 min.", "UppASD, classical Heisenberg Monte Carlo temperature scan with the model's ground state and spin waves (2 spins and 16 couplings per cell, supercells of some thousands of spins): 23 s on 16 vCPUs (AMD EPYC).", "Together these used 8.8 vCPU-hours."]}}